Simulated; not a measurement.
{"formula": "YCo2NiGa4", "space_group": "R-3m", "property": "orbital make-up of the electronic states", "method": {"name": "r²SCAN, with Löwdin's projections of the states", "program": "our DFT code", "known_error": "In our tests on 61 crystals, our DFT code and VASP agreed within 0.05 eV on a centre and 1 point on a share nine times in ten, but another choice of orbitals often changes a share by 10 to 60% of itself, and typically moves a centre by 0.1 eV, or by 0.3 for an early metal's d and 0.7 for a metal's p."}, "notes": ["Our DFT code projects the states on free atoms' orbitals, made orthogonal by Löwdin's method, and our own script averages over energy, so counts and shares are approximate.", "A shell's centre is the mean energy of the middle 80% of its filled states, over all its element's atoms, and its marks are the means around their 10% and 90% points. Its count includes its share of the bonds, so a formally empty shell has one too.", "Energies are from the Fermi level, and states are counted down to −12 eV, or −17 for Y 4d, Ga 4s and Ga 4p. A shell may have gaps between its marks, so its centre is a mean and needn't be a level. Weight in a distant band can pull a mark far out, and the centre too.", "Densities of states are of both spins, and are converged to about 5%, except beside narrow peaks and in dips. Those at the Fermi level are averaged over about 0.1 eV, so beside a steep edge they take in its tail.", "The rest of the states lies in shells that aren't named, such as most elements' outer s, or in no orbital, as between the atoms. Most metals' empty p shells aren't projected on, so their neighbours' counts and shares take in part of that weight.", "The d shell of Y is wide enough to take in part of the neighbours' states, so its weight in the filled states and at the Fermi level can be too high.", "The remaining notes are on the crystal's structure and ground state.", "r²SCAN puts the magnetic metals Cr, Fe and Co too low in energy beside many of their compounds, so one that has been made can seem unstable, most of all where that element is among its competing phases.", "r²SCAN can give a metal moments that are too large, or that the real one lacks, and can choose the wrong order."], "caution": "The crystal's structure or ground state is in some doubt; see the notes after the results.", "values": {"filled_shells": {"Y 4d": {"electrons_per_atom": 2.1, "centre_eV": -2.12, "lower_mark_eV": -6.4, "upper_mark_eV": -0.4}, "Co 3d": {"electrons_per_atom": 7.9, "centre_eV": -2.09, "lower_mark_eV": -3.9, "upper_mark_eV": -0.8}, "Ni 3d": {"electrons_per_atom": 8.9, "centre_eV": -2.34, "lower_mark_eV": -4.1, "upper_mark_eV": -1.3}, "Ga 4s": {"electrons_per_atom": 1.1, "centre_eV": -7.15, "lower_mark_eV": -10.2, "upper_mark_eV": -3.1}, "Ga 4p": {"electrons_per_atom": 2.4, "centre_eV": -3.78, "lower_mark_eV": -8.4, "upper_mark_eV": -1.0}}, "states_at_the_fermi_level_per_eV_per_atom": 0.36, "mean_states_per_eV_per_atom_in_ranges_from_the_fermi_level": {"−1.5 to 0 eV": 0.76, "−0.3 to 0 eV": 0.41, "0 to 0.3 eV": 0.39, "0 to 1.5 eV": 0.47}, "shares_at_the_fermi_level_percent": {"Co 3d": 41, "Ga 4p": 25, "Y 4d": 17, "Ni 3d": 9, "Ga 4s": 2, "the rest": 5}, "states_at_the_fermi_level_per_eV_per_atom_of_its_element": {"Y 4d": 0.49, "Co 3d": 0.6, "Ni 3d": 0.26, "Ga 4s": 0.017, "Ga 4p": 0.18}}, "structure": {"cell": {"a": 4.044, "c": 25.611}, "sites": [["Y", "3a", 0, 0, 0], ["Co", "6c", 0, 0, 0.2309], ["Ni", "3b", 0, 0, 0.5], ["Ga", "6c", 0, 0, 0.1318], ["Ga", "6c", 0, 0, 0.4043]], "relaxed_in": "r²SCAN", "starting_structure": "a calculated one from the Alexandria database"}, "ground_state": {"method": "r²SCAN", "program": "our DFT code", "energy_above_hull_meV_per_atom": 84, "magnetic_order": "antiferromagnetic"}, "notes_on_the_results": {"notes": ["Within 1.5 eV of the Fermi level the density of states, per eV and atom and averaged over about 0.1 eV, is highest (1.20) at −1.25 eV. Within 1.5 eV of the Fermi level it is lowest (0.25) at the upper end of that range.", "The remaining notes are on the crystal's structure and ground state.", "In its magnetic order, a distortion strains the crystal by up to 0.6%, which is averaged out in the structure that is given."]}, "run_times": {"this_property": ["Our DFT code, r²SCAN single point with density of states (16 atoms, 216 k-points, 1,280-point k-mesh for the density of states, spin-polarised): 2.7 min on 16 vCPUs (AMD EPYC)."]}}